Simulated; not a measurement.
{"formula": "K6CuSi2O8", "space_group": "P-1", "property": "effective masses", "method": {"name": "r²SCAN without spin–orbit coupling or phonons, as the bare bands' conductivity masses, averaged over each edge's carriers at 300 K", "program": "The DFT code and BoltzTraP2 26.3.1", "known_error": "We have no test on magnets or on bands as narrow as its electrons' and holes', whose masses depend strongly on the functional, and whose real carriers often hop as small polarons."}, "notes": ["A carrier's mass is the harmonic mean over directions.", "The distance to the next band is the least at one k-point, among the states within 0.1 eV of the edge.", "The moments are held in their order, which a real crystal may have lost at 300 K. Another order, even of nearly the same energy, can halve or double a heavy mass.", "Values are capped at 50 mₑ. A heavier mass is only rough, and the interpolation's noise can make it far too light.", "The remaining notes are on the crystal's structure and ground state.", "r²SCAN can choose the wrong magnetic order, or give one to a crystal that really has none."], "caution": "Some of these results are doubtful; see the notes after them.", "values": {"electron_mass_mₑ": "over 50", "electron_masses_by_direction_mₑ": {"at 3° from [1−11]": "over 50", "at 3° from [1−1−1]": "over 50", "at 9° from [110]": "over 50"}, "electron_density_of_states_mass_mₑ": 21, "effective_density_of_conduction_states_at_300_K_per_cm3": 2.3e+21, "distance_to_the_next_conduction_band_of_its_spin_eV": 1.31, "hole_mass_mₑ": "over 50", "hole_masses_by_direction_mₑ": {"at 11° from [1−10]": "over 50", "at 23° from [111]": "over 50", "at 17° from the normal to the ab plane": "over 50"}, "hole_density_of_states_mass_mₑ": 22, "effective_density_of_valence_states_at_300_K_per_cm3": 2.6e+21, "distance_to_the_next_valence_band_of_its_spin_eV": 0.75}, "structure": {"cell": {"a": 6.17, "b": 6.675, "c": 7.499, "alpha": 83.28, "beta": 87.48, "gamma": 69.87}, "sites": [["K", "2i", 0.1996, 0.1953, 0.5255], ["K", "2i", 0.2738, 0.3137, 0.0597], ["K", "2i", 0.3462, 0.6701, 0.3347], ["Cu", "1a", 0, 0, 0], ["Si", "2i", 0.2186, 0.7399, 0.7685], ["O", "2i", 0.0191, 0.0423, 0.2526], ["O", "2i", 0.1677, 0.5318, 0.7144], ["O", "2i", 0.254, 0.7291, 0.9895], ["O", "2i", 0.4363, 0.7754, 0.6579]], "relaxed_in": "r²SCAN", "starting_structure": "a calculated one from the Materials Project"}, "ground_state": {"method": "r²SCAN", "program": "dft", "energy_above_hull_meV_per_atom": 0, "magnetic_order": "antiferromagnetic"}, "notes_on_the_results": {"notes": ["Electrons: 160 mₑ at 3° from [1−11], 210 at 3° from [1−1−1] and 3600 at 9° from [110], with a harmonic mean of 270. Their density-of-states mass, with all bands and valleys, is 20.6 mₑ. At the edge's own wavevector, the next band of its spin lies 2.00 eV higher. Among the states within 0.1 eV of the edge, that vertical distance falls to about 1.31 eV.", "Holes: 190 mₑ at 11° from [1−10], 1000 at 23° from [111] and 1800 at 17° from the normal to the ab plane, with a harmonic mean of 450. Their density-of-states mass, with all bands and valleys, is 21.8 mₑ. At the edge's own wavevector, the next band of its spin lies 0.87 eV lower. Among the states within 0.1 eV of the edge, that vertical distance falls to about 0.75 eV.", "The gap of these bands, 1.69 eV, is well under HSE06's, 3.80, but HSE06 can overstate the gaps of such compounds, so either may be the nearer.", "The magnetic cell is twice as large as the crystal's primitive cell. That folds the bands, so the next band can be the same one, brought from another wavevector.", "The remaining notes are on the crystal's structure and ground state.", "Without a U, the gap in r²SCAN of a compound with moments on an open d shell can be several times too narrow."]}, "run_times": {"this_property": ["r²SCAN single point with band energies, 4 runs (34 atoms, 72 k-points, spin-polarised): from 32 s (bands at 40 k-points) to 2.3 min (bands at 320 k-points) on 16 vCPUs (AMD EPYC), summing to 5.2 min.", "BoltzTraP2, band interpolation and Boltzmann transport (34 atoms, 4 bands, 50 irreducible k-points): 2 s on 4 vCPUs (AMD EPYC).", "Together these used 84 vCPU-minutes."]}}